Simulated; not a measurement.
{"material": "β-Al₀.₇₅In₀.₂₅GaO₃/β-Al₁.₅In₀.₂₅Ga₀.₂₅O₃ on β-Ga₂O₃(−201)", "family": "junctions of β-Ga₂O₃'s alloys", "design": {"substrate": "beta-Ga2O3", "face": "-201", "first": "beta-Al0.75In0.25GaO3", "second": "beta-Al1.5In0.25Ga0.25O3"}, "junction": "β-Al₀.₇₅In₀.₂₅GaO₃/β-Al₁.₅In₀.₂₅Ga₀.₂₅O₃ on β-Ga₂O₃(−201)", "structure": "β-gallia", "substrate": "β-Ga₂O₃", "face": "(−201)", "method": {"program": "dft", "version": "0.2.0 for most permittivities and relaxations of superlattices", "settings": "PAW at 520 eV. Each layer is relaxed in r²SCAN as a strained bulk crystal. Its band edges are those of a dielectric-dependent hybrid, which is PBE0 with its share of exact exchange set once to the inverse of the layer's electronic permittivity in r²SCAN. r²SCAN adds the shifts from a finer k-mesh and from spin–orbit coupling. The potentials at the atoms of an r²SCAN superlattice line up the two layers, whose middles are held while the interfaces relax, and the barriers are the mean of its two interfaces'."}, "check_against_measurements": {"summary": "The barrier for electrons was compared with 10 measured junctions of β-(Al,Ga)₂O₃ on β-Ga₂O₃ (Bhuiyan et al., 2020, 2021 and 2023; Wakabayashi et al., 2018), each a valence offset from photoemission plus measured gaps, with up to 52% Al, which was rounded to eighths. Its mean error was 0.07 eV in a value and 0.12 eV in a change between two junctions, but nine of the ten come from one laboratory and are uncertain by 0.15 to 0.2 eV, and four are on (100), which isn't offered here since its calculated value depends by up to 0.2 eV on where the alloy's cell is cut. The barrier for holes, on which the type of alignment rests, failed its check, and the face's effect, alloys with In or more Al, other substrates and the gaps are unchecked.", "properties": {"barrier for electrons": {"bar": "met", "least_change_taken_as_resolved": "0.2 eV"}}, "failed": {"barrier for holes": "an error in a change of 0.133 eV, against a bar of 0.06 and 0.125 for predicting no change"}}, "warnings": "An alloy is one small ordered cell, the interfaces are undoped, and the atoms don't vibrate. Whether a layer could be grown, or would relax its strain, separate or take another structure, is untested.", "definitions": "The barrier for electrons is the second layer's conduction edge less the first's, and that for holes is the first's valence edge less the second's. Of the four methods, the last is the result, and the only one that the check against measurements speaks of. The substrate only sets the lattice in the plane. Strain is positive under tension, against a lattice that in an alloy is interpolated linearly between calculated ones.", "barriers_from_the_first_layer_into_the_second_eV": {"r²SCAN": {"electrons": 0.446, "holes": 0.033}, "HSE06": {"electrons": 0.4, "holes": 0.058}, "dielectric-dependent hybrid": {"electrons": 0.488, "holes": 0.239}, "that hybrid with spin–orbit coupling": {"electrons": 0.488, "holes": 0.238}}, "calculated_alignment": "straddling (type I)", "layers": [{"material": "β-Al₀.₇₅In₀.₂₅GaO₃", "is_an_ordered_model_of_an_alloy": true, "strains_along_the_cell_vectors_in_the_plane_percent": [-0.35, 0.07], "principal_strains_in_the_plane_percent": [-0.35, 0.07], "strain_along_the_growth_percent": 0.08, "mean_bonds_A": {"In–O": 2.132, "Al–O": 1.95, "Ga–O in tetrahedra": 1.846}, "electronic_permittivity_r2scan": 3.5, "share_of_exact_exchange": 0.286, "orbitals_of_the_edges_r2scan": {"valence": {"O 2p": 0.982, "Ga 3d": 0.009}, "conduction": {"O 2s": 0.293, "O 2p": 0.071, "In 5s": 0.152, "Al 3s": 0.124, "Ga 4s": 0.344, "Ga 4p": 0.009}}, "gap_eV": {"r²SCAN": 3.323, "HSE06": 4.428, "dielectric-dependent hybrid": 5.526, "that hybrid with spin–orbit coupling": 5.527}, "structure_before_relaxing_A": {"symbols": ["O", "O", "O", "O", "O", "O", "O", "O", "O", "O", "O", "O", "In", "Al", "Al", "Al", "Ga", "Ga", "Ga", "Ga"], "cell": [[14.736743, 0.0, 0.0], [0.0, 3.039, 0.0], [3.422588, 0.0, 4.676211]], "positions": [[3.292158, 0.0, 1.014738], [10.66053, 1.5195, 1.014738], [13.05815, 0.0, 1.028766], [5.689778, 1.5195, 1.028766], [8.216411, 0.0, 1.239196], [15.584782, 1.5195, 1.239196], [9.942921, 0.0, 3.437015], [2.574549, 1.5195, 3.437015], [5.101181, 0.0, 3.647445], [12.469553, 1.5195, 3.647445], [14.867173, 0.0, 3.661473], [7.498801, 1.5195, 3.661473], [5.031028, 0.0, 0.028057], [12.3994, 1.5195, 0.028057], [13.128303, 0.0, 4.648154], [5.759931, 1.5195, 4.648154], [14.728133, 0.0, 1.800341], [7.359761, 1.5195, 1.800341], [3.431198, 0.0, 2.87587], [10.79957, 1.5195, 2.87587]]}, "structure_after_relaxing_A": {"symbols": ["O", "O", "O", "O", "O", "O", "O", "O", "O", "O", "O", "O", "In", "Al", "Al", "Al", "Ga", "Ga", "Ga", "Ga"], "cell": [[14.736743, 0.0, 0.0], [0.0, 3.039, 0.0], [3.466158, 0.0, 4.676155]], "positions": [[3.111278, 0.0, 1.039505], [10.739568, 1.5195, 0.947756], [13.016521, 0.0, 0.985783], [5.78249, 1.5195, 1.181574], [8.375839, 0.0, 1.210131], [15.530991, 1.5195, 1.225555], [10.169881, 0.0, 3.357777], [2.509757, 1.5195, 3.48436], [4.998786, 0.0, 3.752545], [12.622782, 1.5195, 3.706159], [14.904583, 0.0, 3.676283], [7.354487, 1.5195, 3.623778], [5.032727, 0.0, -0.010642], [12.382154, 1.5195, -0.012887], [13.26635, 0.0, 4.659876], [5.660214, 1.5195, 4.67245], [14.67696, 0.0, 1.803752], [7.489216, 1.5195, 1.767479], [3.36806, 0.0, 2.897434], [11.036377, 1.5195, 2.792878]]}}, {"material": "β-Al₁.₅In₀.₂₅Ga₀.₂₅O₃", "is_an_ordered_model_of_an_alloy": true, "strains_along_the_cell_vectors_in_the_plane_percent": [1.06, 1.67], "principal_strains_in_the_plane_percent": [1.06, 1.67], "strain_along_the_growth_percent": -0.96, "mean_bonds_A": {"In–O": 2.138, "Al–O": 1.962, "Al–O in tetrahedra": 1.785, "Ga–O in tetrahedra": 1.833}, "electronic_permittivity_r2scan": 3.22, "share_of_exact_exchange": 0.311, "orbitals_of_the_edges_r2scan": {"valence": {"O 2p": 0.978, "Al 3p": 0.014}, "conduction": {"O 2s": 0.277, "O 2p": 0.114, "In 5s": 0.217, "Al 3s": 0.205, "Al 3p": 0.02, "Ga 4s": 0.161}}, "gap_eV": {"r²SCAN": 3.802, "HSE06": 4.886, "dielectric-dependent hybrid": 6.253, "that hybrid with spin–orbit coupling": 6.254}, "structure_before_relaxing_A": {"symbols": ["O", "O", "O", "O", "O", "O", "O", "O", "O", "O", "O", "O", "In", "Al", "Al", "Al", "Al", "Ga", "Al", "Al"], "cell": [[14.736743, 0.0, 0.0], [0.0, 3.039, 0.0], [3.350429, 0.0, 4.577417]], "positions": [[3.2765, 0.0, 0.9933], [10.644872, 1.5195, 0.9933], [13.042275, 0.0, 1.007032], [5.673904, 1.5195, 1.007032], [8.197289, 0.0, 1.213016], [15.56566, 1.5195, 1.213016], [9.889884, 0.0, 3.364402], [2.521513, 1.5195, 3.364402], [5.044898, 0.0, 3.570385], [12.413269, 1.5195, 3.570385], [14.810673, 0.0, 3.584118], [7.442301, 1.5195, 3.584118], [5.030595, 0.0, 0.027465], [12.398967, 1.5195, 0.027465], [13.056577, 0.0, 4.549953], [5.688206, 1.5195, 4.549953], [14.700352, 0.0, 1.762306], [7.33198, 1.5195, 1.762306], [3.386821, 0.0, 2.815112], [10.755193, 1.5195, 2.815112]]}, "structure_after_relaxing_A": {"symbols": ["O", "O", "O", "O", "O", "O", "O", "O", "O", "O", "O", "O", "In", "Al", "Al", "Al", "Al", "Ga", "Al", "Al"], "cell": [[14.736743, 0.0, 0.0], [0.0, 3.039, 0.0], [3.440935, 0.0, 4.570713]], "positions": [[3.084314, -0.0, 1.064401], [10.788732, 1.5195, 0.976415], [13.104851, 0.0, 0.944499], [5.784194, 1.5195, 1.119047], [8.404856, 0.0, 1.213363], [15.464205, 1.5195, 1.242349], [10.227265, 0.0, 3.27485], [2.532808, 1.5195, 3.361955], [4.88641, -0.0, 3.668594], [12.555547, 1.5195, 3.623515], [14.881573, 0.0, 3.546392], [7.290016, 1.5195, 3.538055], [5.007971, -0.0, -0.038452], [12.420616, 1.5195, -0.009741], [13.264248, 0.0, 4.544385], [5.58575, 1.5195, 4.584076], [14.69532, -0.0, 1.741834], [7.486355, 1.5195, 1.688648], [3.307536, -0.0, 2.854446], [11.004213, 1.5195, 2.7685]]}}], "superlattice": {"thicknesses_A": {"β-Al₀.₇₅In₀.₂₅GaO₃": 14.0, "β-Al₁.₅In₀.₂₅Ga₀.₂₅O₃": 13.7}, "atoms_held": [1, 4, 7, 10, 13, 16, 19, 22, 25, 28, 31, 34, 37, 40, 43, 46, 49, 52, 55, 58, 61, 64, 67, 70, 73, 76, 79, 82, 85, 88, 91, 94, 97, 100, 103, 106, 109, 112, 115, 118], "structure_before_relaxing_A": {"symbols": ["O", "O", "O", "O", "O", "O", "O", "O", "O", "O", "O", "O", "O", "O", "O", "O", "O", "O", "O", "O", "O", "O", "O", "O", "O", "O", "O", "O", "O", "O", "O", "O", "O", "O", "O", "O", "In", "In", "In", "Al", "Al", "Al", "Al", "Al", "Al", "Al", "Al", "Al", "Ga", "Ga", "Ga", "Ga", "Ga", "Ga", "Ga", "Ga", "Ga", "Ga", "Ga", "Ga", "O", "O", "O", "O", "O", "O", "O", "O", "O", "O", "O", "O", "O", "O", "O", "O", "O", "O", "O", "O", "O", "O", "O", "O", "O", "O", "O", "O", "O", "O", "O", "O", "O", "O", "O", "O", "In", "In", "In", "Al", "Al", "Al", "Al", "Al", "Al", "Al", "Al", "Al", "Al", "Al", "Al", "Ga", "Ga", "Ga", "Al", "Al", "Al", "Al", "Al", "Al"], "cell": [[14.736743, 0.0, 0.0], [0.0, 3.039, 0.0], [5.984536, 0.0, 27.740604]], "positions": [[3.111277, 0.0, 1.039505], [6.577435, 0.0, 5.71566], [10.043593, 0.0, 10.391815], [10.739567, 1.5195, 0.947756], [14.205725, 1.5195, 5.623911], [2.93514, 1.5195, 10.300066], [13.01652, 0.0, 0.985783], [1.745935, 0.0, 5.661938], [5.212093, 0.0, 10.338093], [5.782489, 1.5195, 1.181574], [9.248647, 1.5195, 5.857729], [12.714805, 1.5195, 10.533884], [8.375838, 0.0, 1.210131], [11.841996, 0.0, 5.886286], [15.308154, 0.0, 10.562441], [0.794247, 1.5195, 1.225555], [4.260405, 1.5195, 5.90171], [7.726563, 1.5195, 10.577865], [10.16988, 0.0, 3.357777], [13.636038, 0.0, 8.033932], [17.102196, 0.0, 12.710087], [2.509756, 1.5195, 3.48436], [5.975914, 1.5195, 8.160515], [9.442072, 1.5195, 12.83667], [4.998785, 0.0, 3.752545], [8.464943, 0.0, 8.4287], [11.931101, 0.0, 13.104855], [12.622781, 1.5195, 3.706159], [16.088939, 1.5195, 8.382314], [4.818354, 1.5195, 13.058469], [14.904582, 0.0, 3.676283], [3.633997, 0.0, 8.352438], [7.100155, 0.0, 13.028593], [7.354486, 1.5195, 3.623778], [10.820644, 1.5195, 8.299933], [14.286802, 1.5195, 12.976088], [11.017262, 0.0, 27.729962], [8.498884, 0.0, 4.665513], [11.965042, 0.0, 9.341668], [18.366689, 1.5195, 27.727717], [1.111568, 1.5195, 4.663268], [4.577726, 1.5195, 9.339423], [13.266349, 0.0, 4.659876], [16.732507, 0.0, 9.336031], [5.461922, 0.0, 14.012186], [5.660213, 1.5195, 4.67245], [9.126371, 1.5195, 9.348605], [12.592529, 1.5195, 14.02476], [14.676959, 0.0, 1.803752], [3.406374, 0.0, 6.479907], [6.872532, 0.0, 11.156062], [7.489215, 1.5195, 1.767479], [10.955373, 1.5195, 6.443634], [14.421531, 1.5195, 11.119789], [3.368059, 0.0, 2.897434], [6.834217, 0.0, 7.573589], [10.300375, 0.0, 12.249744], [11.036376, 1.5195, 2.792878], [14.502534, 1.5195, 7.469033], [3.231949, 1.5195, 12.145188], [13.482788, 0.0, 15.092866], [16.923723, 0.0, 19.663579], [5.627915, 0.0, 24.234292], [6.450463, 1.5195, 15.00488], [9.891398, 1.5195, 19.575593], [13.332333, 1.5195, 24.146306], [8.766582, 0.0, 14.972964], [12.207517, 0.0, 19.543677], [15.648452, 0.0, 24.11439], [16.182668, 1.5195, 15.147512], [4.88686, 1.5195, 19.718225], [8.327795, 1.5195, 24.288938], [4.066587, 0.0, 15.241828], [7.507522, 0.0, 19.812541], [10.948457, 0.0, 24.383254], [11.125936, 1.5195, 15.270814], [14.566871, 1.5195, 19.841527], [18.007806, 1.5195, 24.41224], [5.888996, 0.0, 17.303315], [9.329931, 0.0, 21.874028], [12.770866, 0.0, 26.444741], [12.931282, 1.5195, 17.39042], [16.372217, 1.5195, 21.961133], [19.813152, 1.5195, 26.531846], [15.284884, 0.0, 17.697059], [18.725819, 0.0, 22.267772], [7.430011, 0.0, 26.838485], [8.217278, 1.5195, 17.65198], [11.658213, 1.5195, 22.222693], [15.099148, 1.5195, 26.793406], [10.543304, 0.0, 17.574857], [13.984239, 0.0, 22.14557], [17.425174, 0.0, 26.716283], [17.68849, 1.5195, 17.56652], [6.392682, 1.5195, 22.137233], [9.833617, 1.5195, 26.707946], [15.406445, 0.0, 13.990013], [4.110637, 0.0, 18.560726], [7.551572, 0.0, 23.131439], [8.082347, 1.5195, 14.018724], [11.523282, 1.5195, 18.589437], [14.964217, 1.5195, 23.16015], [8.925979, 0.0, 18.57285], [12.366914, 0.0, 23.143563], [15.807849, 0.0, 27.714276], [15.984224, 1.5195, 18.612541], [19.425159, 1.5195, 23.183254], [2.144815, 1.5195, 0.013363], [10.357051, 0.0, 15.770299], [13.797986, 0.0, 20.341012], [17.238921, 0.0, 24.911725], [17.884829, 1.5195, 15.717113], [6.589021, 1.5195, 20.287826], [10.029956, 1.5195, 24.858539], [13.70601, 0.0, 16.882911], [17.146945, 0.0, 21.453624], [5.851137, 0.0, 26.024337], [6.665944, 1.5195, 16.796965], [10.106879, 1.5195, 21.367678], [13.547814, 1.5195, 25.938391]]}, "structure_after_relaxing_A": {"symbols": ["O", "O", "O", "O", "O", "O", "O", "O", "O", "O", "O", "O", "O", "O", "O", "O", "O", "O", "O", "O", "O", "O", "O", "O", "O", "O", "O", "O", "O", "O", "O", "O", "O", "O", "O", "O", "In", "In", "In", "Al", "Al", "Al", "Al", "Al", "Al", "Al", "Al", "Al", "Ga", "Ga", "Ga", "Ga", "Ga", "Ga", "Ga", "Ga", "Ga", "Ga", "Ga", "Ga", "O", "O", "O", "O", "O", "O", "O", "O", "O", "O", "O", "O", "O", "O", "O", "O", "O", "O", "O", "O", "O", "O", "O", "O", "O", "O", "O", "O", "O", "O", "O", "O", "O", "O", "O", "O", "In", "In", "In", "Al", "Al", "Al", "Al", "Al", "Al", "Al", "Al", "Al", "Al", "Al", "Al", "Ga", "Ga", "Ga", "Al", "Al", "Al", "Al", "Al", "Al"], "cell": [[14.736743, 0.0, 0.0], [0.0, 3.039, 0.0], [5.984536, 0.0, 27.740604]], "positions": [[3.106035, -0.0, 1.038714], [6.577435, 0.0, 5.71566], [10.042676, -0.0, 10.383004], [10.745241, 1.5195, 0.929916], [14.205725, 1.5195, 5.623911], [2.936245, 1.5195, 10.30332], [13.021911, -0.0, 0.963479], [1.745935, 0.0, 5.661938], [5.21324, 0.0, 10.345725], [5.799965, 1.5195, 1.173891], [9.248647, 1.5195, 5.857729], [12.70415, 1.5195, 10.532813], [8.39035, 0.0, 1.228169], [11.841996, 0.0, 5.886286], [15.305222, -0.0, 10.566451], [0.793152, 1.5195, 1.244164], [4.260405, 1.5195, 5.90171], [7.723571, 1.5195, 10.577504], [10.174533, 0.0, 3.356202], [13.636038, 0.0, 8.033932], [17.114637, 0.0, 12.715432], [2.510546, 1.5195, 3.488572], [5.975914, 1.5195, 8.160515], [9.436923, 1.5195, 12.810097], [4.997463, -0.0, 3.749103], [8.464943, 0.0, 8.4287], [11.909742, -0.0, 13.12355], [12.621973, 1.5195, 3.699072], [16.088939, 1.5195, 8.382314], [4.8374, 1.5195, 13.072727], [14.901804, -0.0, 3.679553], [3.633997, 0.0, 8.352438], [7.11496, 0.0, 13.041955], [7.353833, 1.5195, 3.627471], [10.820644, 1.5195, 8.299933], [14.255562, 1.5195, 12.96745], [11.025776, 0.0, 27.734995], [8.498884, 0.0, 4.665513], [11.961835, -0.0, 9.335139], [18.371156, 1.5195, 27.709503], [1.111568, 1.5195, 4.663268], [4.579983, 1.5195, 9.341893], [13.263825, -0.0, 4.657677], [16.732507, 0.0, 9.336031], [5.497893, 0.0, 14.019567], [5.658483, 1.5195, 4.671319], [9.126371, 1.5195, 9.348605], [12.563356, 1.5195, 14.044749], [14.671843, -0.0, 1.809559], [3.406374, 0.0, 6.479907], [6.87667, 0.0, 11.167301], [7.502554, 1.5195, 1.774258], [10.955373, 1.5195, 6.443634], [14.411016, 1.5195, 11.110477], [3.363603, -0.0, 2.894435], [6.834217, 0.0, 7.573589], [10.294442, -0.0, 12.238188], [11.034795, 1.5195, 2.778916], [14.502534, 1.5195, 7.469033], [3.249115, 1.5195, 12.149104], [13.489041, 0.0, 15.093864], [16.923723, 0.0, 19.663579], [5.628324, 0.0, 24.243161], [6.444739, 1.5195, 15.021483], [9.891398, 1.5195, 19.575593], [13.330597, 1.5195, 24.144065], [8.762412, 0.0, 14.993087], [12.207517, 0.0, 19.543677], [15.64764, -0.0, 24.107162], [16.164667, 1.5195, 15.155521], [4.88686, 1.5195, 19.718225], [8.336873, 1.5195, 24.291168], [4.05237, -0.0, 15.222044], [7.507522, 0.0, 19.812541], [10.950364, -0.0, 24.377819], [11.128758, 1.5195, 15.255285], [14.566871, 1.5195, 19.841527], [18.00966, 1.5195, 24.411031], [5.884867, -0.0, 17.30648], [9.329931, 0.0, 21.874028], [12.758389, -0.0, 26.441232], [12.932143, 1.5195, 17.387577], [16.372217, 1.5195, 21.961133], [19.817618, 1.5195, 26.556112], [15.286677, 0.0, 17.700845], [18.725819, 0.0, 22.267772], [7.450744, 0.0, 26.82253], [8.216636, 1.5195, 17.658906], [11.658213, 1.5195, 22.222693], [15.081204, 1.5195, 26.778205], [10.54589, 0.0, 17.571624], [13.984239, 0.0, 22.14557], [17.413125, -0.0, 26.703312], [17.69025, 1.5195, 17.562192], [6.392682, 1.5195, 22.137233], [9.86571, 1.5195, 26.716126], [15.3979, -0.0, 13.984651], [4.110637, 0.0, 18.560726], [7.554689, 0.0, 23.138074], [8.079148, 1.5195, 14.035854], [11.523282, 1.5195, 18.589437], [14.961969, 1.5195, 23.1582], [8.927825, 0.0, 18.574482], [12.366914, 0.0, 23.143563], [15.772091, -0.0, 27.706243], [15.985861, 1.5195, 18.613863], [19.425159, 1.5195, 23.183254], [2.173453, 1.5195, -0.005112], [10.361112, 0.0, 15.765192], [13.797986, 0.0, 20.341012], [17.235796, -0.0, 24.901879], [17.871156, 1.5195, 15.709118], [6.589021, 1.5195, 20.287826], [10.039635, 1.5195, 24.867184], [13.710873, 0.0, 16.88556], [17.146945, 0.0, 21.453624], [5.858732, 0.0, 26.035151], [6.665592, 1.5195, 16.809497], [10.106879, 1.5195, 21.367678], [13.531143, 1.5195, 25.935233]]}}, "run_times": ["r²SCAN relaxation of a strained layer in the DFT code (20 atoms): 77 s on 16 vCPUs (AMD EPYC).", "r²SCAN bands and permittivity of a strained layer in the DFT code (20 atoms): 299 s on 16 vCPUs (AMD EPYC).", "r²SCAN, HSE06, dielectric-dependent hybrid and spin–orbit levels of a strained layer in the DFT code (20 atoms): 43 s on 16 vCPUs (AMD EPYC).", "r²SCAN relaxation of a strained layer in the DFT code (20 atoms): 40 s on 16 vCPUs (AMD EPYC).", "r²SCAN bands and permittivity of a strained layer in the DFT code (20 atoms): 42 s on 16 vCPUs (AMD EPYC).", "r²SCAN, HSE06, dielectric-dependent hybrid and spin–orbit levels of a strained layer in the DFT code (20 atoms): 83 s on 16 vCPUs (AMD EPYC).", "r²SCAN relaxation of the superlattice (120 atoms): 90 s on 16 vCPUs (Intel Xeon)."]}